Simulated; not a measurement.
{"formula": "Ba2TiSi2O8", "space_group": "P4bm", "property": "Raman spectrum", "method": {"name": "harmonic modes at Γ, from force constants, Born charges and Raman tensors by perturbation theory in r²SCAN, with Placzek's formula for a powder's areas at 532 nm and 300 K, off resonance", "program": "The DFT code, with our own scripts for the modes, their symmetries and their areas", "known_error": "In our tests on 40 insulators, half of 110 measured Raman lines were met within 1.4%, and nine in ten within 7%; the line of largest area was the one that is measured strongest in 8 of 10 crystals (whose spectra we took from memory), and no efficiency was set against a measured one."}, "notes": ["Strongest means of largest area. Widths aren't calculated, and a narrow line may stand taller.", "Only a few kinds of bond are examined in naming a mode's motion, so it may also stretch others.", "Wavevectors q are in the reciprocal axes of the conventional cell.", "The remaining notes are on the crystal's structure and ground state.", "In a wide-gap oxide of Ti, V, Nb, Ta, Mo or W, the gap in r²SCAN is typically 0 to 15% below the measured edge of absorption, by our tests."], "caution": "Some of these results are doubtful; see the notes after them.", "values": {"lines_allowed_by_symmetry": 47, "strongest_line_cm-1": 865, "strongest_line_percent_of_area": 20, "strongest_line_efficiency_1e-9_per_cm_per_sr": 65, "total_efficiency_1e-9_per_cm_per_sr": 320, "lines": [{"frequency_cm-1": 45, "symmetry": "B1", "area_percent_of_strongest": null, "kinetic_energy_and_motion": "Ba 99%"}, {"frequency_cm-1": 58, "symmetry": "E", "area_percent_of_strongest": 16, "kinetic_energy_and_motion": "Ba 61%, O 28%"}, {"frequency_cm-1": 81, "symmetry": "E", "area_percent_of_strongest": 3, "kinetic_energy_and_motion": "Ba 89%"}, {"frequency_cm-1": 92, "symmetry": "B2", "area_percent_of_strongest": 2, "kinetic_energy_and_motion": "Ba 99%"}, {"frequency_cm-1": 100, "symmetry": "A1", "area_percent_of_strongest": 3, "kinetic_energy_and_motion": "Ba 91%"}, {"frequency_cm-1": 117, "symmetry": "E", "area_percent_of_strongest": 6, "kinetic_energy_and_motion": "O 47%, Ba 32%, Ti 15%"}, {"frequency_cm-1": 119, "symmetry": "E", "area_percent_of_strongest": 5, "kinetic_energy_and_motion": "Ba 45%, O 38%"}, {"frequency_cm-1": 134, "symmetry": "A1", "area_percent_of_strongest": 7, "kinetic_energy_and_motion": "Ba 45%, O 32%, Ti 18%"}, {"frequency_cm-1": 145, "symmetry": "B2", "area_percent_of_strongest": 14, "kinetic_energy_and_motion": "O 61%, Si 30%"}, {"frequency_cm-1": 146, "symmetry": "B2", "area_percent_of_strongest": 1, "kinetic_energy_and_motion": "Ba 89%"}, {"frequency_cm-1": 162, "symmetry": "E", "area_percent_of_strongest": 3, "kinetic_energy_and_motion": "O 72%, Si 16%"}, {"frequency_cm-1": 167, "symmetry": "B1", "area_percent_of_strongest": 17, "kinetic_energy_and_motion": "O 84%, Si 16%"}, {"frequency_cm-1": 186, "symmetry": "E", "area_percent_of_strongest": 1, "kinetic_energy_and_motion": "O 88%"}, {"frequency_cm-1": 197, "symmetry": "E", "area_percent_of_strongest": 17, "kinetic_energy_and_motion": "O 81%, Si 17%"}, {"frequency_cm-1": 218, "symmetry": "E", "area_percent_of_strongest": 30, "kinetic_energy_and_motion": "O 84%"}, {"frequency_cm-1": 221, "symmetry": "A1", "area_percent_of_strongest": 2, "kinetic_energy_and_motion": "O 69%"}, {"frequency_cm-1": 258, "symmetry": "A1", "area_percent_of_strongest": "<1", "kinetic_energy_and_motion": "O 87%"}, {"frequency_cm-1": 267, "symmetry": "E", "area_percent_of_strongest": 37, "kinetic_energy_and_motion": "O 71%, Si 18%"}, {"frequency_cm-1": 268, "symmetry": "B2", "area_percent_of_strongest": 8, "kinetic_energy_and_motion": "O 87%"}, {"frequency_cm-1": 279, "symmetry": "A1", "area_percent_of_strongest": "<1", "kinetic_energy_and_motion": "O 63%, Ti 27%"}, {"frequency_cm-1": 313, "symmetry": "E", "area_percent_of_strongest": 8, "kinetic_energy_and_motion": "O 83%"}, {"frequency_cm-1": 338, "symmetry": "E", "area_percent_of_strongest": 3, "kinetic_energy_and_motion": "O 62%, Ti 37%"}, {"frequency_cm-1": 341, "symmetry": "B1", "area_percent_of_strongest": 26, "kinetic_energy_and_motion": "O 94%"}, {"frequency_cm-1": 366, "symmetry": "B1", "area_percent_of_strongest": 10, "kinetic_energy_and_motion": "O 100%"}, {"frequency_cm-1": 373, "symmetry": "E", "area_percent_of_strongest": 23, "kinetic_energy_and_motion": "O 58%, Ti 38%"}, {"frequency_cm-1": 382, "symmetry": "E", "area_percent_of_strongest": 1, "kinetic_energy_and_motion": "O 86%"}, {"frequency_cm-1": 405, "symmetry": "B2", "area_percent_of_strongest": 2, "kinetic_energy_and_motion": "O 89%"}, {"frequency_cm-1": 445, "symmetry": "B2", "area_percent_of_strongest": "<1", "kinetic_energy_and_motion": "O 95%"}, {"frequency_cm-1": 468, "symmetry": "A1", "area_percent_of_strongest": 6, "kinetic_energy_and_motion": "O 95%"}, {"frequency_cm-1": 469, "symmetry": "B1", "area_percent_of_strongest": 3, "kinetic_energy_and_motion": "O 63%, Si 37%"}, {"frequency_cm-1": 471, "symmetry": "E", "area_percent_of_strongest": 1, "kinetic_energy_and_motion": "O 61%, Si 35%"}, {"frequency_cm-1": 538, "symmetry": "E", "area_percent_of_strongest": 3, "kinetic_energy_and_motion": "O 60%, Si 25%, Ti 16%"}, {"frequency_cm-1": 569, "symmetry": "B2", "area_percent_of_strongest": 2, "kinetic_energy_and_motion": "O 80%, Si 19%"}, {"frequency_cm-1": 574, "symmetry": "E", "area_percent_of_strongest": 4, "kinetic_energy_and_motion": "O 60%, Si 21%, Ti 20%"}, {"frequency_cm-1": 580, "symmetry": "A1", "area_percent_of_strongest": 19, "kinetic_energy_and_motion": "O 70%, Si 28%"}, {"frequency_cm-1": 660, "symmetry": "A1", "area_percent_of_strongest": 14, "kinetic_energy_and_motion": "Si 59%, O 40%"}, {"frequency_cm-1": 670, "symmetry": "B2", "area_percent_of_strongest": "<1", "kinetic_energy_and_motion": "Si 54%, O 46%"}, {"frequency_cm-1": 865, "symmetry": "A1", "area_percent_of_strongest": 100, "kinetic_energy_and_motion": "O 72%, Ti 27%; stretches Ti–O"}, {"frequency_cm-1": 866, "symmetry": "E", "area_percent_of_strongest": 32, "kinetic_energy_and_motion": "O 84%, Si 15%; stretches Si–O"}, {"frequency_cm-1": 881, "symmetry": "B1", "area_percent_of_strongest": 28, "kinetic_energy_and_motion": "O 59%, Si 41%; stretches Si–O"}, {"frequency_cm-1": 907, "symmetry": "E", "area_percent_of_strongest": 18, "kinetic_energy_and_motion": "O 60%, Si 40%; stretches Si–O"}, {"frequency_cm-1": 930, "symmetry": "B2", "area_percent_of_strongest": 2, "kinetic_energy_and_motion": "O 79%, Si 21%; stretches Si–O"}, {"frequency_cm-1": 957, "symmetry": "A1", "area_percent_of_strongest": 6, "kinetic_energy_and_motion": "O 80%, Si 20%; stretches Si–O"}, {"frequency_cm-1": 975, "symmetry": "E", "area_percent_of_strongest": 1, "kinetic_energy_and_motion": "O 74%, Si 26%; stretches Si–O"}, {"frequency_cm-1": 1000, "symmetry": "B2", "area_percent_of_strongest": 7, "kinetic_energy_and_motion": "O 54%, Si 46%; stretches Si–O"}, {"frequency_cm-1": 1018, "symmetry": "E", "area_percent_of_strongest": "<1", "kinetic_energy_and_motion": "O 70%, Si 29%; stretches Si–O"}, {"frequency_cm-1": 1037, "symmetry": "A1", "area_percent_of_strongest": 2, "kinetic_energy_and_motion": "O 60%, Si 39%; stretches Si–O"}], "optical_modes_by_where_symmetry_allows_them": {"Raman": "6B1 + 10B2", "Raman and infrared": "11A1 + 20E", "neither Raman nor infrared": "8A2"}, "mean_electronic_permittivity": 3.16}, "structure": {"cell": {"a": 8.552, "c": 5.214}, "sites": [["Ba", "4c", 0.1731, 0.6731, 0], ["Ti", "2a", 0, 0, 0.4596], ["Si", "4c", 0.3719, 0.8719, 0.4831], ["O", "2a", 0, 0, 0.7833], ["O", "2b", 0.5, 0, 0.3673], ["O", "4c", 0.3736, 0.8736, 0.7884], ["O", "8d", 0.0772, 0.2073, 0.3518]], "relaxed_in": "r²SCAN", "starting_structure": "a measured one from the Crystallography Open Database"}, "ground_state": {"method": "r²SCAN", "program": "dft", "energy_above_hull_meV_per_atom": 0, "magnetic_order": "none"}, "notes_on_the_results": {"notes": ["Its lines under 50 cm⁻¹ aren't counted among the strongest, in the shares or in the efficiencies. They lie close to the laser's own line, and their areas go nearly as the inverse square of an unsure frequency. As calculated, and in percent of the strongest line above 50 cm⁻¹, the area is 5 at 45 cm⁻¹.", "A spectrum might not resolve the strongest and the line at 866.0 cm⁻¹. As one line, they would have an efficiency of 85.2 × 10⁻⁹ per cm and steradian, but only vibrations that symmetry makes equal count as one line here.", "In the vibration at 865 cm⁻¹, with the largest move of an atom taken as 0.1 Å, the first-order changes of length include −0.02 to +0.14 Å for Ti–O (1.69 to 1.97 Å long, and changing most at 1.69).", "For the three strongest lines above 50 cm⁻¹, the sites with at least 15% of the kinetic energy are: O1 (70%) and Ti (27%) in the A1 line at 865 cm⁻¹; O4 (26%), O3 (24%), Si (18%) and O1 (18%) in the E line at 267 cm⁻¹; O4 (65%) and Si (15%) in the E line at 866 cm⁻¹. An element's sites are numbered in the structure's order.", "Polar modes are given at their transverse frequencies, with only the Raman area that is scattered within about 15 cm⁻¹ of those. Their longitudinal and oblique waves scatter at other frequencies, up to 1093 cm⁻¹, and are left out of the lines, the total and the shares.", "Its harmonic spectrum, by frozen waves, has a mode of 33i cm⁻¹ at q = (1/4, 1/4, 1/2), so the crystal may distort at 0 K, and all of this is for the undistorted structure."]}, "run_times": {"this_property": ["r²SCAN DFPT Γ-point phonons, permittivity and Born charges with their ground state (26 atoms, 24 k-points, further k-points of its own for the field's response): 98 s on 16 vCPUs (AMD EPYC).", "r²SCAN DFPT Raman tensors and χ⁽²⁾ with their ground state (26 atoms, 12 k-points, 36-point k-mesh for the density and further k-points of its own for the field's response): 70 s on 16 vCPUs (AMD EPYC).", "Together these used 45 vCPU-minutes."]}}